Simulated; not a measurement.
{"formula": "Pt9InSn2", "space_group": "P4/mmm", "property": "optical response and colour of a metal", "method": {"name": "r²SCAN", "program": "dft", "known_error": "In our tests on 21 metals, its reflectance near 633 nm missed the measured one by 4 percentage points in the median, but by 19 to 28 in copper, TiN and AuAl₂, and in an earlier test by 38 in VN."}, "notes": ["The spectrum is that of independent particles, without local fields or spin–orbit coupling. The free electrons' damping isn't calculated, but taken as 0.1 eV. The transitions between bands are smeared by 0.1 eV, and their lifetimes, which would smooth peaks and dips, are left out.", "A reflectance is a flat surface's at normal incidence, and the colour is that of its mirror reflection in daylight. They and ε are means over polarisations. The film is free-standing and has that mean ε, and the sunlight is AM1.5G. The sphere is far smaller than the wavelength, and a value for a range is a mean over photon energy.", "The lowest plasmon is taken as the first energy at which ε₁ rises through zero with an ε₂ under 2, or under 5 if that zero is sharp. The strongest peak of energy loss can lie far higher. Over 8 eV ε₁ often grazes zero, so the plasmon can be many eV wide, and another zero could have counted. Its energy hasn't been tested against measurement."], "structure": {"cell": {"a": 4.021, "c": 12.059}, "sites": [["Pt", "1a", 0, 0, 0], ["Pt", "2e", 0, 0.5, 0.5], ["Pt", "2g", 0, 0, 0.3343], ["Pt", "4i", 0, 0.5, 0.167], ["In", "1c", 0.5, 0.5, 0], ["Sn", "2h", 0.5, 0.5, 0.3309]], "relaxed_in": "r²SCAN", "starting_structure": "a calculated one from the Alexandria database"}, "values": {"unscreened_plasma_energy_of_free_electrons_eV": 2.47, "polarisation_of_plasmon_and_onset": "none, as they are those of the mean ε", "lowest_plasmon_eV": 19.86, "interband_onset_eV": null, "reflectance_percent": {"450 nm": 59, "550 nm": 66, "633 nm": 64, "650 nm": 64}, "permittivity_at_633_nm": {"ε1": 6.8, "ε2": 46}, "interband_ε2": {"0.5 eV": 11, "0.75 eV": 19, "1 eV": 28, "1.25 eV": 33, "1.5 eV": 40, "2 eV": 45, "3 eV": 17, "5 eV": 7.2}, "colour_CIELAB": {"L*": 85, "a*": -4, "b*": 5, "C*": 6}, "sunlight_absorbed_by_an_opaque_piece_percent": 40, "daylight_through_a_10_nm_film_percent": 10, "width_of_hyperbolic_range_eV": 0.0, "absorption_of_a_small_sphere_in_water_um2_per_um3": {"400 to 700 nm": 10, "700 to 1350 nm": 2.1}, "mean_interband_ε2_from_800_to_2500_nm": 27}, "ground_state": {"method": "r²SCAN", "program": "dft", "energy_above_hull_meV_per_atom": 0, "magnetic_order": "none"}, "notes_on_the_results": {"notes": ["The mean ε₁ first rises through zero at 0.37 eV, but with an ε₂ of 23 that is too damped to count as a plasmon. The lowest zero that is sharp, or has little loss, is the plasmon at 19.86 eV.", "Up to 8 eV, the mean ε₂ of the transitions between bands has a local peak of 47 at 1.8 eV. It is already over 1 at 0.3 eV, the lowest energy that is looked at, so no onset is given. A clear window, in which it stays under 1 just above the plasmon, is looked for only where the plasmon lies under 5 eV.", "The absorption of a small sphere of it in water has no strong, clear peak between 0.5 and 5 eV, but rises to 66 μm² per μm³ by 5 eV. The sphere's plasmon needs ε₁ near −3.5 and a small ε₂.", "From 6.47 eV to 6.62 eV, ε₁ is negative for one polarisation and positive for another, and that is the widest of several such stretches. But to count as hyperbolic it has to be larger in size than ε₂ in both, and no such range is 0.05 eV wide. Within that stretch it comes nearest at 6.53 eV, where ε is 0.21 + 7.5i across c and −0.19 + 7.6i along c."]}, "run_times": {"this_property": ["r²SCAN single point with independent-particle optics (12 atoms, 324 k-points, 162-point k-mesh for the optics, 208 bands, k·p interpolation between the k-points): 2.4 min on 4 vCPUs (AMD EPYC)."]}}